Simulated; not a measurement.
{"formula": "RbPdHCl6", "space_group": "P-1", "property": "relaxed structure and formation energy", "method": {"name": "r²SCAN+rVV10", "program": "dft"}, "notes": ["The hull is built from a list of measured and predicted phases of these elements, in the same method. Most of those were relaxed by a learned potential and then loosely by DFT, which in a few left the potential's cell as it was.", "In our tests the cohesive energies of 22 transition metals missed by 0.4 eV per atom on average, and a compound carries its elements' errors in proportion.", "A label such as Cl1 counts that element's sites, in the structure's order.", "Our list of phases has no other structure of this formula, so none was compared.", "In our tests on compounds of Rh, Ir, Pd, Pt or Au with oxygen or a halogen, the gap in r²SCAN+rVV10 was typically 30 to 50% narrower than HSE06's, which may itself be too wide."], "values": {"formation_energy_eV_per_atom": -0.99, "energy_above_hull_meV_per_atom": 58, "cohesive_energy_eV_per_atom": 2.71, "band_gap_eV": 1.13, "gap_is_direct": false, "least_direct_gap_eV": 1.38, "density_g_per_cm3": 2.98, "volume_Å3_per_atom": 25.08, "magnetic_order": "none", "dimensions_of_bonding": 3, "is_polar": false, "nearest_neighbours_Å": {"H–Cl": 1.56, "Pd–Cl": 2.33, "Rb–Cl": 3.41}, "neighbours": {"Rb": "10 Cl at 3.41 to 3.49 Å", "Pd": "6 Cl at 2.33 Å [PdCl₆ octahedron]", "H": "2 Cl at 1.56 Å (180° apart)", "Cl1": "1 Pd at 2.33 Å and 2 Rb at 3.41 and 3.48 Å", "Cl2": "1 H at 1.56 Å, 1 Pd at 2.33 Å and 1 Rb at 3.49 Å", "Cl3": "1 Pd at 2.33 Å and 2 Rb at 3.41 and 3.44 Å"}, "lowest_mixture_of_other_formulas": [{"formula": "Rb2PdCl6", "space_group": "Fm-3m", "share_of_atoms": 0.5, "formation_energy_eV_per_atom": -1.499, "structure_is_from": "the Materials Project"}, {"formula": "HCl", "space_group": "Cmc2_1", "share_of_atoms": 0.222, "formation_energy_eV_per_atom": -0.632, "structure_is_from": "the Materials Project"}, {"formula": "PdCl3", "space_group": "C2/c", "share_of_atoms": 0.222, "formation_energy_eV_per_atom": -0.661, "structure_is_by_analogy": true}, {"formula": "Cl2", "space_group": "Cmce", "share_of_atoms": 0.056, "formation_energy_eV_per_atom": -0.207, "structure_is_from": "the Materials Project"}], "energy_above_that_mixture_meV_per_atom": 58}, "structure": {"cell": {"a": 5.928, "b": 6.103, "c": 7.538, "alpha": 104.39, "beta": 107.94, "gamma": 109.17}, "sites": [["Rb", "1a", 0, 0, 0], ["Pd", "1g", 0, 0.5, 0.5], ["H", "1h", 0.5, 0.5, 0.5], ["Cl", "2i", 0.082, 0.5934, 0.2381], ["Cl", "2i", 0.2793, 0.3041, 0.5264], ["Cl", "2i", 0.3546, 0.8787, 0.7397]], "relaxed_in": "r²SCAN+rVV10", "before_relaxation": {"source": "a calculated one from the Alexandria database", "space_group": "P-1", "cell": {"a": 6.089, "b": 6.493, "c": 7.676, "alpha": 104.06, "beta": 111.04, "gamma": 105.7}, "sites": [["Rb", "1a", 0, 0, 0], ["Pd", "1g", 0, 0.5, 0.5], ["H", "1h", 0.5, 0.5, 0.5], ["Cl", "2i", 0.058, 0.5736, 0.2301], ["Cl", "2i", 0.3094, 0.338, 0.5498], ["Cl", "2i", 0.3232, 0.8641, 0.7299]]}}, "notes_on_the_results": {"notes": ["DFT reaches this structure both by itself and after a learned potential has taken the relaxation's first steps. No distortion of lower symmetry was looked for, except any that an order of spins or orbitals brings, so the crystal may be unstable against one.", "The formation energy is relative to bcc Rb, fcc Pd (ferromagnetic in r²SCAN+rVV10, unlike the real metal; the moments lower that metal by about 10 meV per Pd atom), H₂ molecules and Cl₂ molecules.", "No moments survive from a start with parallel spins.", "The band gap is indirect, from a point near k = (−0.24, 0.24, 0.5) to the zone-boundary point k = (0.5, −0.5, 0). The least direct gap lies at a point near k = (0.2, −0.2, 0.46). Here k is in the reciprocal axes of the conventional cell."], "on_the_method": {"known_error": "On compounds with a large volume per atom in our tests, it missed measured formation enthalpies by 0.06 eV per atom and volumes by 1.7% on average. Its competing phases and elements may have used any of our builds. Put on one zero, their energies agreed within 0.13 meV per atom in nine of ten, but about one magnetic run in fifty ended in another state."}}, "run_times": {"relaxation_and_ground_state": ["The learned potential PET-MAD, first guess at the structure, which DFT may not use (9 atoms): 12 s on 4 vCPUs (Intel Xeon).", "r²SCAN+rVV10 single point (9 atoms, 45 k-points, spin-polarised): 19 s on 4 vCPUs (Intel Xeon).", "r²SCAN+rVV10 single point, 2 runs (9 atoms): 8 s (45 k-points, spin-polarised) and 11 s (210 k-points) on 16 vCPUs (Intel Xeon).", "r²SCAN+rVV10 relaxation, 4 runs (9 atoms): from 6 s (48 k-points, 2 steps) to 15 s (36 k-points, 7 steps) on 16 vCPUs (Intel Xeon), summing to 37 s.", "r²SCAN+rVV10 single point with band energies, 2 runs (9 atoms, 48 k-points): 8 s (bands at 76 k-points) and 15 s (bands at 181 k-points) on 16 vCPUs (Intel Xeon).", "r²SCAN+rVV10 single point with band energies (9 atoms, 48 k-points, bands at 15 k-points): 15 s on 4 vCPUs (Intel Xeon).", "Together these used 24 vCPU-minutes."]}}